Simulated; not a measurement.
{"formula": "Ba5Ge3", "space_group": "P4/ncc", "property": "plasma frequency and Fermi velocity", "method": {"name": "r²SCAN", "program": "The DFT code and BoltzTraP2 26.3.1", "known_error": "In our tests on 28 metals, its plasma frequencies missed the measured ones by 13% in the median and were mostly too high, most of all in the magnets Fe and FeSn, at 1.7 and 2.6 times the measured."}, "notes": ["BoltzTraP2 interpolated the bands from 60 irreducible k-points. The sums over the Fermi surface are at 300 K, without spin–orbit coupling. The plasma frequency is Drude's, unscreened. All electrons are taken to have one mean free path λ, which isn't calculated. Correlations that make electrons heavier are left out."], "values": {"plasma_frequency_eV": 0.74, "rms_fermi_velocity_1e5_m_per_s": 2.36, "resistivity_times_mean_free_path_1e-16_ohm_m2": 218, "lowest_plasma_frequency_eV": 0.62, "highest_plasma_frequency_eV": 0.8, "resistivity_times_mean_free_path_along_best_axis_1e-16_ohm_m2": 194, "resistivity_times_mean_free_path_along_worst_axis_1e-16_ohm_m2": 292}, "structure": {"origin_choice": 2, "cell": {"a": 8.597, "c": 16.545}, "sites": [["Ba", "4c", 0.25, 0.25, 0.2126], ["Ba", "16g", 0.0505, 0.5843, 0.1111], ["Ge", "4c", 0.25, 0.25, 0.0068], ["Ge", "8f", 0.1425, 0.8575, 0.25]], "relaxed_in": "r²SCAN", "starting_structure": "a measured one from the Crystallography Open Database"}, "ground_state": {"method": "r²SCAN", "program": "dft", "energy_above_hull_meV_per_atom": 14, "magnetic_order": "none"}, "notes_on_the_results": {"notes": ["The plasma frequency is 0.80 eV in the ab plane and 0.62 along c, with a root mean square of 0.74. On their own k-mesh, these sums have 0.15 states per eV and atom at the Fermi level.", "The resistivity times λ is 194 × 10⁻¹⁶ Ω m² in the ab plane and 292 along c, with a harmonic mean of 218."]}, "run_times": {"this_property": ["r²SCAN single point with band energies, 5 runs (32 atoms, 72 k-points): from 37 s (bands at 15 k-points) to 3.4 min (bands at 320 k-points) on 16 vCPUs (AMD EPYC), summing to 8.7 min.", "BoltzTraP2, band interpolation and Boltzmann transport, 3 runs (32 atoms): from 2 s (10 bands, 60 irreducible k-points) to 3 s (10 bands, 30 irreducible k-points) on 4 vCPUs (AMD EPYC), summing to 8 s.", "Together these used 2.3 vCPU-hours."]}}